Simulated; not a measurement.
{"formula": "CsPb2O4", "space_group": "R3m", "property": "effective masses", "method": {"name": "r²SCAN without spin–orbit coupling or phonons, as the bare bands' conductivity masses, averaged over each edge's carriers at 300 K", "program": "The DFT code and BoltzTraP2 26.3.1", "known_error": "We have no test on bands as narrow as its holes', whose masses depend strongly on the functional, and whose real carriers often hop as small polarons, while in our tests the electrons' masses of 12 semiconductors were 8% off HSE06's."}, "notes": ["A carrier's mass is the harmonic mean over directions.", "The distance to the next band is the least at one k-point, among the states within 0.1 eV of the edge.", "Spin–orbit coupling on its heavy atoms can change the masses markedly.", "Coordinates of k are in the reciprocal axes of the conventional cell.", "The remaining notes are on the crystal's structure and ground state.", "The gap in r²SCAN is typically 20 to 30% too narrow, by our tests."], "caution": "Some of these results are doubtful; see the notes after them.", "structure": {"cell": {"a": 6.797, "c": 21.369}, "sites": [["Cs", "3a", 0, 0, 0], ["Cs", "3a", 0, 0, 0.2728], ["Pb", "3a", 0, 0, 0.5957], ["Pb", "9b", 0.1703, 0.8297, 0.4652], ["O", "3a", 0, 0, 0.4146], ["O", "3a", 0, 0, 0.8568], ["O", "9b", 0.1548, 0.8452, 0.7513], ["O", "9b", 0.1943, 0.8057, 0.1936]], "relaxed_in": "r²SCAN", "starting_structure": "a calculated one from the Alexandria database"}, "values": {"electron_mass_mₑ": 1.0, "electron_masses_by_direction_mₑ": {"in the ab plane": 0.7, "along c": 24}, "electron_density_of_states_mass_mₑ": 1.7, "effective_density_of_conduction_states_at_300_K_per_cm3": 5.5e+19, "conduction_bottom_at": "zone-boundary point k = (0, 0, 1.5)", "distance_to_the_next_conduction_band_eV": 1.51, "hole_mass_mₑ": 10, "hole_masses_by_direction_mₑ": {"in the ab plane": 14, "along c": 6.7}, "hole_density_of_states_mass_mₑ": 16, "effective_density_of_valence_states_at_300_K_per_cm3": 1.7e+21, "valence_top_at": "near k = (0, 0.29, 0.25)", "distance_to_the_next_valence_band_eV": 0.0}, "ground_state": {"method": "r²SCAN", "program": "dft", "energy_above_hull_meV_per_atom": 68, "magnetic_order": "none"}, "notes_on_the_results": {"notes": ["HSE06 puts the valence top near k = (0, 0.4, 0.5), so the holes' masses may differ from these."]}, "run_times": {"this_property": ["r²SCAN single point with band energies, 2 runs (14 atoms, 50 k-points): 7 s (bands at 1 k-point) and 11 s (bands at 28 k-points) on 4 vCPUs (AMD EPYC).", "r²SCAN single point with band energies, 4 runs (14 atoms, 50 k-points): from 11 s (bands at 150 k-points) to 47 s (bands at 320 k-points) on 16 vCPUs, summing to 2.1 min.", "BoltzTraP2, band interpolation and Boltzmann transport (14 atoms, 8 bands, 312 irreducible k-points): 6 s on 4 vCPUs (Intel Xeon).", "Together these used 35 vCPU-minutes."]}}